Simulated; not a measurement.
{"formula": "Ba2LuInSe5", "space_group": "Cmc2_1", "property": "piezoelectric response", "method": {"name": "r²SCAN+rVV10, from the Berry phases and stresses of strained cells, the Born charges and the vibrations at Γ, at 0 K, with the response to a field in r²SCAN", "program": "dft", "known_error": "In our tests of r²SCAN on three crystals like wurtzite, d₃₃ was 2 to 20% from the measured one, and a soft crystal's coefficients, or those whose electrons' and atoms' parts largely cancel, can be much further off."}, "notes": ["The coefficients are the independent ones of one domain, in Voigt's notation, with x along a and y in the plane of a and b. e is for a held strain, and d for a free crystal. Both change sign in the inverted crystal.", "The remaining notes are on the crystal's structure and ground state.", "The gap in r²SCAN+rVV10 is typically 20 to 30% too narrow, by our tests."], "values": {"largest_longitudinal_e_C_per_m2": 0.21, "largest_longitudinal_d_pC_per_N": 4.1, "largest_shear_d_pC_per_N": 6.4, "size_of_hydrostatic_d_pC_per_N": 4.0, "largest_longitudinal_g_mV_m_per_N": 35.5, "largest_thickness_coupling_k2_percent": 0.6, "largest_shear_thickness_coupling_k2_percent": 0.5, "largest_clamped_film_e31f_C_per_m2": 0.22, "largest_harvesting_figure_GPa": 0.44, "e_C_per_m2": {"e15": 0.04, "e24": 0.11, "e31": 0.02, "e32": 0.27, "e33": 0.1}, "d_pC_per_N": {"d15": 1.3, "d24": 5.3, "d31": -1.1, "d32": 5.3, "d33": -0.3}, "elastic_constants_GPa": {"C11": 90.5, "C12": 23.2, "C13": 32.3, "C22": 56.3, "C23": 28.5, "C33": 63.4, "C44": 20.8, "C55": 33.9, "C66": 26.2}}, "structure": {"cell": {"a": 4.232, "b": 18.725, "c": 13.304}, "sites": [["Ba", "4a", 0, 0.1179, 0], ["Ba", "4a", 0, 0.1337, 0.3692], ["Lu", "4a", 0, 0.211, 0.664], ["In", "4a", 0, 0.4477, 0.2447], ["Se", "4a", 0, 0.052, 0.6304], ["Se", "4a", 0, 0.291, 0.0274], ["Se", "4a", 0, 0.3116, 0.31], ["Se", "4a", 0, 0.3547, 0.6816], ["Se", "4a", 0, 0.4949, 0.9159]], "relaxed_in": "r²SCAN+rVV10", "starting_structure": "a calculated one from the Open Quantum Materials Database"}, "ground_state": {"method": "r²SCAN+rVV10", "program": "dft", "energy_above_hull_meV_per_atom": 0, "magnetic_order": "none"}, "notes_on_the_results": {"notes": ["The longitudinal e is largest in size along (x, y, z) = (0.00, 0.76, 0.65), at +0.21 C/m². Of that, −0.12 comes from the electrons with the atoms held, and +0.33 from the atoms' shifts.", "A plate's most nearly longitudinal thickness vibration has a coupling k² of up to 0.6%, with the plate's normal along (x, y, z) = (0.00, 0.77, 0.63). Along it, the static permittivity with the cell held is 12.8, and the stiffness against stretching is 64 GPa. A shear thickness vibration's k² is up to 0.5%, with the normal along b. Its motion is along (x, y, z) = (0.00, 0.00, 1.00), with an e of 0.11 C/m² in size and a stiffness at zero field of 20.8 GPa. The static permittivity along that normal is 12.9.", "In a film that its substrate holds in the plane, the transverse coefficient e₃₁,f, which is the charge on its faces for a stretch in the plane, is up to 0.22 C/m² in size, with the film's normal along c. With that normal, e₃₁,f is +0.22 C/m² for a stretch along (x, y, z) = (0.00, 1.00, 0.00), against −0.03 for one across that. Of the +0.22, −0.03 comes from the electrons with the atoms held, and +0.25 from the atoms' shifts, to which the vibration at 67 cm⁻¹ (47% Ba, 23% Se, 17% Lu and 13% In, by kinetic energy) gives +0.19. The harvesting figure e₃₁,f²/ε is up to 0.44 GPa, with the normal along c, where the film's relative permittivity is 12.5.", "In size, the largest longitudinal d is 4.1 pC/N, along (x, y, z) = (0.00, 0.82, 0.57). The largest voltage coefficient g of a plate with electrodes on its faces, which is d over the free crystal's permittivity, both along its normal, is 35.5 mV m/N, along (x, y, z) = (0.00, 0.82, 0.57). The largest shear coefficient of any cut is 6.4 pC/N in size, with the field along c, and the shear in the plane normal to the field. The hydrostatic coefficient, which is the polarisation that an equal pressure on all sides gives, is 4.0 pC/N in size. For a field along the polar axis, in whichever sense gives the larger result, the least of the three principal strain coefficients is −1.1 pC/N."]}, "run_times": {"this_property": ["r²SCAN+rVV10 finite-difference Γ-point phonons with their ground state (18 atoms, 40 k-points): 9.1 min on 16 vCPUs (Intel Xeon).", "r²SCAN DFPT permittivity and Born charges with their ground state (18 atoms, 40 k-points, further k-points of its own for the field's response): 2.2 min on 16 vCPUs (Intel Xeon).", "r²SCAN+rVV10 single point with Berry-phase polarisation, 7 runs (18 atoms, 192 k-points): 36 s to 2.3 min each on 16 vCPUs, summing to 8.7 min.", "Together these used 5.3 vCPU-hours."]}}